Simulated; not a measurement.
{"step": "Ti(CH3)Cl3* → Ti(CH3)Cl2* + Cl*", "covered_by": "H*, 24 in the cell, or 17.6 a nm²", "face": "C54-TiSi₂(111)", "about": "Part of a network of reactions for the thermal atomic layer deposition of TiSi2 on itself. The slab was cut from the crystal at rev-vdW-DF2's lattice (a = 4.805, b = 8.267, c = 8.541 Å), and is 6.9 Å thick, with its lowest 42% of atoms held and Si outermost. In rev-vdW-DF2 it had the lowest surface energy of 26 endings of 9 low-index faces that aren't polar, each in its smallest cell, at chemical potentials midway between those of the film's equilibria with its two neighbouring solids. In rev-vdW-DF2's tests of this slab with Cl, CO and an adatom, a finer k-mesh than the energies' moved an energy of adsorption by up to 0.01 eV (1.1%), a wider cell (where the site was the same) by 0.006 eV (0.5%), and more held layers by 0.04 eV (3.5%), where the percentages are of those energies' mean size. The film is taken to be this form of the crystal, though it may grow in another, or be amorphous.", "method": "Plane-wave PAW DFT in our DFT code. rev-vdW-DF2 made the structures and vibrations, from starts that learned potentials proposed, and r²SCAN+rVV10, optB88-vdW and RPBE are single points on those structures. optB88-vdW is close kin to rev-vdW-DF2, so their agreement shows little. RPBE has no dispersion, so it binds large fragments too weakly, to the slab and to each other. A star marks what is adsorbed. Energies are electronic, with no zero-point energy unless they say so. PET-MAD ran with D3 dispersion. The slab is Ti24Si48, with its lowest 30 atoms held, in a cell of 1.36 nm² by 27.5 Å, with a dipole correction. Its k-mesh is 2×2 shifted for structures and 3×3 for energies, which are extrapolated from a Gaussian smearing of 0.2 eV. Each energy had a search for lower electronic states. rev-vdW-DF2's also tested for a magnet, and the other methods have spin only where it found one. In a bond or a structure the slab's atoms are marked (s) and the layer's (l), and z is from the slab's highest atom under the layer alone. Atoms count as bonded within 1.22 times the sum of their covalent radii plus 0.1 Å, and hollows of different stacking aren't told apart. Wavenumbers are with the slab held still, so by the reduced mass the stretch of a bond to one of its atoms is too low, by up to about half where that atom is much the lighter. The layer is held still too, so the stretch of a heavy atom's bond to one of its light atoms can be several times too low. The layer's copies are spectators, and whatever the equation names is added to them. Every structure has that same count, which stay whole on the slab but are arranged anew, and its energy is taken against the layer alone, as its own search arranged it, which needn't be the lowest way. What is added can squeeze the spectators into the rest of a small cell, which can cost more than on a wide face at this coverage. Only a metal atom that is added, bare or in a complex, may bond to spectators, and not if one of its ligands is their like. Any other bond to one counts as another species, and so as another step. Whether such a layer would form, or last at a process's temperature, isn't tested here. Each reactant and product is at its lowest found, in a cell of its own with the whole layer. But Ti(CH3)Cl3* was sought by landing the free molecule, so a lower form may lie behind a barrier. A path may pass through such a form, and the values still count from the given one.", "the_layer_alone_in_rev-vdW-DF2": {"copies_by_their_bonds": {"H to 1 Si and 1 Ti": 13, "H to 1 Si": 8, "H to 2 Ti": 2, "H to 1 Si and 2 Ti": 1}, "it_rebuilds_the_face": "It moves atoms of the slab by up to about 1.5 Å."}, "search": "The learned potential PET-MAD began 18 scans and 40 guesses with the bonds half made, tried tops in 80 further arrangements of the spectators, and refined the lowest. Another search began from a low pose of Ti(CH3)Cl3* that DFT had relaxed, and DFT also tried pulling that apart. DFT tried only the lowest few paths, and a lower one may exist. Moves between sites, of the spectators too, are taken to be faster than the step.", "known_errors": ["Against 15 barriers of small molecules on Ru, Rh, Ir and NiAl, derived from measurements (three are those of functionals that match molecular beams, one of them RPBE), the mean absolute error was 0.41 eV (46% of the mean size) in rev-vdW-DF2, 0.50 (55%) in r²SCAN+rVV10, 0.35 (39%) in optB88-vdW and 0.16 (18%) in RPBE. On average rev-vdW-DF2 put the 7 from the gas 0.56 eV (77%) too low, the 5 splittings on the surface 0.29 eV (31%) too low and the 3 recombinations 0.28 eV (22%) too high. In rev-vdW-DF2, 29 differences between them of over 0.2 eV (0.87 on average) were 58% off, and 86% had the right sign. So rev-vdW-DF2 missed our pass mark (0.2 eV and 25%, with differences under 50% off and 85% right in sign). RPBE met it. Trends between faces are barely tested. No measured case had a halogen, a precursor or a large ligand, or was on Mo or a silicide.", "In all 26 whole reactions that were checked against tabulated enthalpies (of metal halides, carbonyls and RuO₄), all four methods put the way from the gaseous precursor to the film too far uphill, by a mean 1.6 to 1.9 eV a molecule (47% to 57% of the mean size). Their spread doesn't show this error, and how it's shared among the steps is unknown.", "That check is of clean faces. Among spectators only two values were checked, water's binding among O on Ru and CO's barrier to burning among O on Rh (with 0.44 of a layer, against the measured 0.5), and the mean absolute error was 0.18 eV (20% of the mean size) in rev-vdW-DF2, 0.33 (37%) in r²SCAN+rVV10, 0.18 (21%) in optB88-vdW and 0.27 (30%) in RPBE. These are too few for a pass.", "A lower arrangement may exist. A fragment that is no step's reactant has seldom had such a start.", "Of 161 random states and tops on covered faces, a search twice as long from another seed found one lower by over 0.1 eV for 29 (18%), by 1.12 eV at most, and only a higher one for 25. It found one for 1 of the 2 that had none.", "In 14 random cases with no spin in the narrower cells, VASP's r²SCAN+rVV10 gave the saddles' heights over their two ends within 0.008 eV of this program's on average (1.0% of their mean size), and 0.04 eV at worst."], "outcome": "The top is a saddle that was converged on DFT's forces, with a negative curvature along its mode. DFT relaxations from its two sides gave the structures before and after it. Those could stop at 0.05 eV/Å, so either may be a shelf and no true minimum.", "top_above_the_reactants_eV": {"covered": {"r²SCAN+rVV10": 1.17, "optB88-vdW": 0.88, "RPBE": 0.2}, "clean": {"rev-vdW-DF2": 0.78, "r²SCAN+rVV10": 0.8, "optB88-vdW": 0.8, "RPBE": 0.89}}, "top_above_the_free_molecule_eV": {"covered": {"r²SCAN+rVV10": 0.36, "optB88-vdW": 0.26, "RPBE": 1.48, "signs": "agree"}, "clean": {"rev-vdW-DF2": -0.32, "r²SCAN+rVV10": -0.29, "RPBE": 0.98}}, "rise_of_the_top_from_the_clean_face_eV": {"r²SCAN+rVV10": 0.64, "optB88-vdW": 0.6, "RPBE": 0.5, "signs": "agree"}, "entrance": {"about": "A rough estimate of what it costs to get through the layer. PET-MAD pressed the molecule through the layer onto the slab and lifted it off in several ways, and DFT relaxed only the highest point of the lowest one or two, with the height of its centre held and springs that keep its bonds from stretching far, which can raise it. A point whose layer then moved by over 0.8 Å is passed over, so the easiest way in may be lower. It lay 2.9 Å from the slab. That is no saddle, it includes any rearranging of the layer, and the factor has no entropy. In rev-vdW-DF2 it takes 0.6 eV/Å to hold it there, so it's on a steep slope, and the top lies elsewhere. The layer moved by up to 0.3 Å in that relaxation, so a point further in may lie higher.", "above_the_free_molecule_eV": {"rev-vdW-DF2": 0.16, "r²SCAN+rVV10": 0.11, "optB88-vdW": 0.09, "RPBE": 1.51, "range": "1.42 eV, 304% of their mean size (0.07 eV without RPBE)", "signs": "agree"}, "°C": [200, 300, 400], "log10_Boltzmann_factor": {"rev-vdW-DF2": [-1.7, -1.4, -1.2], "r²SCAN+rVV10": [-1.2, -1.0, -0.8], "optB88-vdW": [-0.9, -0.8, -0.7], "RPBE": [-16.1, -13.3, -11.3], "range": [15.2, 12.5, 10.6], "range_without_RPBE": [0.8, 0.6, 0.5]}}, "rates": {"about": "By transition-state theory, at kT/h over the highest in free energy of the top and the two sides, with no tunnelling, diffusion or count of equivalent paths. Where two fragments meet, a constant is per site, and is to be multiplied by both coverages. The adsorbate's atoms vibrate harmonically on a rigid slab, with imaginary modes and those under 50 cm⁻¹ raised to that, which understates the entropy of what is loosely bound. They leave out the layer's own vibrations and the entropy of its arrangements. The products apart have no energy here, so no rise to them is counted.", "°C": [200, 300, 400], "forward": {"rev-vdW-DF2_zero_point_change_to_the_top_eV": -0.05, "rev-vdW-DF2_prefactor_over_the_top_at_300_°C_per_s": "9.4e+13", "log10_rate_constant_per_s": {"rev-vdW-DF2": [3.0, 5.0, 6.4], "r²SCAN+rVV10": [2.0, 4.1, 5.7], "optB88-vdW": [5.1, 6.7, 7.8], "RPBE": [12.3, 12.7, 12.9], "range": [10.3, 8.6, 7.2], "range_without_RPBE": [3.1, 2.6, 2.1]}}, "from_the_gas": {"about": "Of an ideal gas that is trapped at every collision, and then either leaves or takes this step, on 15 sites a nm². It assumes a free way to where the path begins, which may be a ready hole in the layer, so the real chance may be orders of magnitude lower, as by the entrance's factor.", "collisions_per_site_and_s_at_10_Pa": [6200.0, 5600.0, 5200.0], "log10_chance_per_collision_if_the_way_in_is_free": {"rev-vdW-DF2": [-9.5, -8.6, -8.0], "r²SCAN+rVV10": [-9.7, -8.8, -8.2], "optB88-vdW": [-8.6, -7.9, -7.4], "RPBE": [-21.7, -18.7, -16.6], "range": [13.1, 10.8, 9.2], "range_without_RPBE": [1.1, 0.9, 0.8]}}}, "in_rev-vdW-DF2": {"apart": {"Ti(CH3)Cl3*": "Ti to 2 Si and 3 Ti; C to 1 Si; Cl to 1 Ti (×2); Ti to a spectator's H"}, "along_the_path": {"before": {"eV_against_the_top_on_the_structures_mesh": -0.29, "parting_Ti1–Cl8_Å": 2.33, "bonded": "Ti to 1 Si; Ti to a spectator's H (×2)"}, "top": {"eV_against_the_top_on_the_structures_mesh": 0.0, "parting_Ti1–Cl8_Å": 2.63, "bonded": "Ti to 1 Si; Cl to 1 Si; Ti to a spectator's H (×2)"}, "after": {"eV_against_the_top_on_the_structures_mesh": -0.33, "parting_Ti1–Cl8_Å": 4.54, "bonded": "Ti to 1 Si; Cl to 1 Si and 1 Ti; Ti to a spectator's H (×2)"}}, "at_the_top": {"bonds_to_the_slab_Å": {"Ti1–Si(s)": [2.76], "Cl8–Si(s)": [2.35]}, "own_bonds_Å": {"Ti1–C2": 2.08, "C2–H3": 1.1, "C2–H4": 1.1, "C2–H5": 1.1, "Ti1–Cl6": 2.21, "Ti1–Cl7": 2.22, "Ti1–Cl8": 2.63}, "bader_charge_e": -0.23, "bader_charges_e": {"Ti1": 1.82, "C2": -0.39, "H3": 0.02, "H4": 0.02, "H5": 0.02, "Cl6": -0.51, "Cl7": -0.53, "Cl8": -0.67}, "work_function_eV": {"the_layer_alone": 4.68, "with_it": 4.96}, "wavenumbers_cm-1": "31 42 48 81 98 104 127 146 154 170 177 205 228 405 433 489 551 609 1107 1361 1369 2921 3009 3039", "to_the_nearest_spectators_Å": ["Ti1–H(l) 1.93", "Ti1–H(l) 1.94", "H5–H(l) 2.62"], "structure_Å": "Ti1 0.00 0.00 2.66; C2 -2.03 -0.17 3.09; H3 -2.67 0.64 2.72; H4 -2.02 -0.16 4.20; H5 -2.41 -1.14 2.74; Cl6 0.30 2.08 3.34; Cl7 1.04 -1.30 4.13; Cl8 -0.02 -2.19 1.19; Si(s) 0.10 0.85 0.03; Si(s) -0.46 -1.98 -1.11; H(l) 1.14 0.49 1.19; H(l) -1.03 0.45 1.07; H(l) -3.32 -1.47 0.31"}}, "notes": ["In RPBE the reactant lies above the free molecule at this structure, so barriers and rates from that state mean little there."], "doubts": ["Some of these results are doubtful; see the notes after them."], "notes_on_the_results": {"doubts": ["Ti(CH3)Cl3*, with the layer, moves an atom of the slab by about 2.05 Å, so it doesn't simply lie on the face as that was cut.", "On PET-MAD 21 of 112 starts of Ti(CH3)Cl3* broke up, so it may split where it reaches the slab, as most of those starts put it in a ready hole in the layer. Its state is only the lowest that stayed whole.", "In rev-vdW-DF2 1 of 5 starts of Ti(CH3)Cl3* on the clean face didn't stay as they were. The lowest of those became TiCl3* + CH3*, 0.35 eV below the given state, which may be short-lived.", "On a rigid slab the saddle has no imaginary mode, so its lowest one is left out of the rates.", "The top, with the layer, moves an atom of the slab by about 1.71 Å, so it doesn't simply lie on the face as that was cut."]}, "run_times": ["a search for a fragment's layers with the learned potential PET-MAD (104 atoms): 2,263 s on 16 vCPUs (AMD EPYC).", "anneals by molecular dynamics, and relaxations with a learned potential, and not DFT (96 atoms): 98 s on one shared H100.", "relaxations with a learned potential, and not DFT (96 atoms): 1 s on one shared H100.", "rev-vdW-DF2 relaxation of a slab in our DFT code, 5 runs (96 atoms): 48 to 323 s each on 16 vCPUs (AMD EPYC, Intel Xeon).", "rev-vdW-DF2 single point on a slab in our DFT code, with a search for lower electronic states, 4 runs (96 to 104 atoms): 50 to 560 s each on 16 vCPUs (AMD EPYC, Intel Xeon).", "a search for a fragment's poses with the learned potential PET-MAD (80 atoms): 758 s on 16 vCPUs (AMD EPYC).", "a search for a step's saddles with the learned potential PET-MAD, 3 runs (80 to 104 atoms): 1,288 to 2,273 s each on 16 vCPUs (AMD EPYC, Intel Xeon).", "a search for a fragment's poses among spectators with the learned potential PET-MAD (104 atoms): 2,339 s on 16 vCPUs (Intel Xeon).", "rev-vdW-DF2 search for a saddle and its ends in our DFT code, with the learned potential PET-MAD choosing the steps, 3 runs (104 atoms): 457 to 2,716 s each on 16 vCPUs (AMD EPYC, Intel Xeon).", "r²SCAN+rVV10 single point on a slab in our DFT code, with a search for lower electronic states, 2 runs (96 to 104 atoms): 147 to 161 s each on 16 vCPUs (AMD EPYC).", "optB88-vdW single point on a slab in our DFT code, with a search for lower electronic states, 2 runs (96 to 104 atoms): 37 to 104 s each on 16 vCPUs (AMD EPYC, Intel Xeon).", "RPBE single point on a slab in our DFT code, with a search for lower electronic states, 2 runs (96 to 104 atoms): 35 to 100 s each on 16 vCPUs (AMD EPYC, Intel Xeon).", "rev-vdW-DF2 force constants of an adsorbate by finite differences in our DFT code, 2 runs (104 atoms): 466 to 541 s each on 16 vCPUs (AMD EPYC, Intel Xeon)."]}